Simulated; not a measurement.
{"material": "amorphous SiO₂/largely crystalline HfO₂ with an oxide layer of 75% La and 25% Tc", "family": "dipole layers between amorphous silica and largely crystalline hafnia", "design": {"dopant": "La", "codopant": "Tc", "share": 25}, "added_cations_1e14_per_cm2": {"La": 5.44, "Tc": 1.81}, "method": "Learned potentials made this structure. NEP89 quenched the two films, and PET-MAD relaxed them, and then, with every mass set to 25 u, melted the middle of the stack at 5000 K, held it at 3200 K for 4.5 ps, cooled it to 1400 K in 9 ps and then to 100 K, and relaxed it. r²SCAN at 500 eV (PAW, Γ point, dipole correction) then relaxed it for up to 12 steps, towards 0.12 eV/Å. Atoms tagged 0 stayed where the potentials put them, and those tagged 2 moved as one body. The undoped stacks' and crystalline oxides' values were calculated beforehand in the DFT code, with the same PAW files. A threshold shift is the vacuum step of a blank, which is the same stack with a layer of HfO₂, less this stack's. In trials with Tc alone, no chain of bonds joined the silica to the hafnia in 8 of 11 cells. The shift of such a cell is that of two separate faces with the oxide between them, and not of a bonded gate stack.", "check_against_measurements": "This method missed its check: for six elements, differences between mean shifts were 0.32 V off, where 0.25 was allowed and predicting no change gives 0.44. That supports a large change's direction, and not its size. The other quantities are unchecked. No measured shift was compared for Tc.", "limits": "There is no silicon channel, gate metal or fixed charge, and the layer was put at the interface by hand. The potentials have no explicit long-range electrostatics. PET-MAD's energies favour large dipoles more than r²SCAN's do, so it probably exaggerates differences between layers. The slab's free faces can set its gap. The melt's height is fixed by an assumed volume for each oxide, which the added thickness mostly repeats.", "note": "This is one small glass. Its step scatters from glass to glass by 0.6 to 1.2 V, depending on the layer, so only the mean of many is a prediction. A state's shares are as the DFT code divides it among the atoms, and another division would give other shares.", "zero_of_the_shifts": "The blank only adds HfO₂ to HfO₂, which should shift nothing, yet its vacuum step lies 0.26 ± 0.05 V from that of the stack with no layer, for an unknown cause. So the zero of these shifts is unsure by about that much, and those from the blank were mostly more negative than the measured ones.", "threshold_shift_of_all_cells_V": {"mean": -0.511, "standard_error": 0.071, "cells": 113, "mean_from_the_stack_with_no_layer": -0.247}, "r2SCAN": {"vacuum_step_hafnia_less_silica_eV": -2.206, "slab_gap_eV": 1.28, "highest_filled_state_shares": {"O": 0.94, "Si": 0.02, "Hf": 0.01, "La": 0.02, "Tc": 0.0}, "lowest_empty_state_shares": {"O": 0.49, "Si": 0.0, "Hf": 0.01, "La": 0.01, "Tc": 0.48}, "threshold_shift_V": 0.262, "largest_force_left_eV_per_angstrom": 0.343, "dopants": {"La": {"effective_coordination_number": 5.83, "oxygen_bond_angstrom": 2.444, "share_of_its_oxygens_on_Si": 0.48, "share_of_its_oxygens_on_Hf": 0.55}, "Tc": {"effective_coordination_number": 4.03, "oxygen_bond_angstrom": 1.729, "share_of_its_oxygens_on_Si": 0.0, "share_of_its_oxygens_on_Hf": 0.25}}, "Si_O_Si_bridges": 39, "oxygens_on_one_Si": 18, "O_O_bonds": 0}, "structure_from_the_learned_potentials": {"cell_angstrom": [10.5, 10.5, 30.0], "elements": "O O O O O Si Si O Si Si Si Si O O O O O O Si O O O Si O Si Si O Si Si O O O O O O Si O O O O Si O O O O Si Si Si O O O Si Si Si O O O O O O O Si O O O Si O O Si Si O O Hf Hf O Hf Hf O Hf O O O O O Hf O O O O Hf O O Hf Hf Hf Hf Hf O Hf O O Hf Hf O O O O O O O O Hf O O Hf O Hf O O O O O Hf O O Hf O O O O O Hf O O O O Hf O Hf O O O Hf O O O La La O La La O La O O Tc O Tc O O O O La O O O O O", "tags": "111000101010110100111100010011000101110011101011010100111101110001110000212121122211121111122121111122212111222222222221211111122122211121121222111111111111111111111111", "positions_angstrom": [[7.644, 0.289, 10.302], [1.248, 8.12, 9.602], [0.721, 8.442, 12.201], [3.056, 2.138, 5.272], [9.836, 2.84, 7.565], [6.588, 8.017, 8.522], [6.914, 3.404, 17.704], [6.633, 6.939, 7.318], [2.807, 8.275, 9.354], [5.746, 5.693, 6.83], [5.957, 3.362, 11.217], [9.728, 3.36, 6.01], [9.624, 9.302, 10.336], [6.879, 8.433, 14.575], [7.892, 8.933, 8.367], [10.337, 3.986, 10.646], [4.562, 0.267, 6.439], [6.863, 2.815, 7.505], [6.398, 6.336, 11.309], [9.928, 5.225, 16.527], [6.786, 2.125, 11.962], [6.601, 7.265, 9.97], [1.737, 2.535, 6.106], [1.404, 1.349, 7.182], [3.181, 6.99, 6.685], [0.432, 5.411, 10.125], [0.522, 5.616, 8.514], [4.098, 9.515, 7.306], [0.121, 8.092, 10.755], [5.515, 10.156, 11.769], [2.936, 9.624, 8.458], [5.341, 8.984, 8.195], [10.031, 4.957, 6.136], [1.878, 2.886, 11.978], [1.696, 6.51, 6.284], [0.505, 2.556, 11.118], [3.536, 8.623, 10.801], [3.985, 9.073, 16.267], [3.284, 7.019, 8.32], [5.412, 4.876, 8.191], [7.318, 6.895, 14.156], [0.621, 1.737, 9.666], [4.893, 6.411, 11.802], [1.871, 3.975, 6.874], [4.631, 3.546, 12.091], [6.883, 3.196, 5.91], [3.241, 8.464, 14.923], [7.753, 9.788, 14.676], [3.531, 8.483, 6.183], [1.899, 5.627, 10.732], [0.426, 2.668, 5.15], [3.982, 9.616, 12.04], [5.512, 3.273, 8.305], [0.095, 1.511, 8.137], [6.779, 4.738, 11.047], [7.377, 6.834, 12.53], [9.943, 6.614, 10.664], [4.128, 1.418, 19.57], [6.562, 4.777, 5.781], [7.673, 0.118, 13.197], [10.141, 1.599, 12.093], [8.679, 10.023, 9.248], [9.449, 0.382, 8.04], [4.343, 6.039, 6.105], [8.344, 2.953, 5.302], [6.918, 0.479, 11.742], [5.552, 2.728, 9.794], [6.153, 5.857, 14.718], [0.892, 5.282, 6.976], [4.426, 1.811, 6.063], [4.299, 2.592, 7.486], [5.72, 2.302, 5.215], [7.341, 1.815, 24.42], [1.608, 5.304, 19.368], [2.088, 0.672, 24.839], [0.169, 2.547, 20.731], [3.84, 1.822, 24.42], [6.948, 9.807, 18.861], [2.389, 0.29, 19.477], [2.085, 5.925, 24.847], [0.338, 3.075, 22.841], [9.088, 8.365, 24.789], [0.478, 6.737, 20.118], [9.04, 9.333, 21.084], [3.648, 2.993, 20.728], [5.593, 0.671, 24.843], [2.092, 4.349, 21.218], [2.164, 1.468, 14.763], [1.748, 6.392, 17.602], [7.488, 3.278, 20.656], [9.334, 9.574, 14.966], [0.335, 5.6, 23.033], [3.836, 7.075, 24.417], [3.171, 7.771, 17.732], [9.088, 9.733, 23.311], [4.595, 5.226, 15.695], [7.197, 8.788, 20.503], [3.372, 6.783, 19.723], [0.191, 8.649, 19.984], [9.474, 8.69, 18.402], [9.086, 5.923, 24.85], [0.337, 1.818, 24.42], [5.589, 9.736, 23.314], [5.641, 3.693, 16.71], [5.588, 5.927, 24.847], [5.535, 4.113, 21.072], [1.637, 8.975, 18.451], [4.776, 6.322, 17.527], [7.34, 0.35, 23.022], [5.587, 3.113, 24.794], [9.089, 3.11, 24.803], [2.087, 9.739, 23.311], [2.085, 8.366, 24.783], [0.337, 8.326, 22.83], [7.338, 7.072, 24.419], [0.337, 0.353, 23.024], [9.088, 4.482, 23.328], [7.347, 3.073, 22.841], [5.584, 8.368, 24.789], [4.977, 1.685, 14.345], [3.839, 8.327, 22.831], [4.067, 9.289, 18.987], [3.467, 2.35, 13.214], [2.057, 1.73, 20.971], [5.907, 7.181, 20.339], [4.038, 8.343, 20.78], [3.624, 4.283, 19.166], [7.343, 8.322, 22.833], [3.837, 5.599, 23.034], [2.231, 9.385, 21.035], [3.841, 0.353, 23.027], [5.588, 4.487, 23.325], [2.09, 3.113, 24.795], [8.546, 4.258, 14.005], [5.576, 9.642, 21.246], [0.286, 3.208, 14.964], [0.336, 7.074, 24.417], [3.538, 4.147, 14.407], [5.18, 5.552, 19.334], [9.087, 0.666, 24.841], [6.713, 2.178, 18.793], [7.34, 5.599, 23.033], [2.085, 4.486, 23.323], [3.84, 3.075, 22.838], [2.176, 3.591, 16.796], [0.374, 0.597, 19.541], [6.993, 2.411, 14.588], [5.254, 0.355, 17.595], [3.396, 6.847, 15.22], [0.517, 10.385, 13.288], [10.349, 7.769, 16.342], [2.696, 1.007, 17.44], [8.822, 0.669, 18.247], [8.108, 2.901, 16.774], [0.59, 5.739, 14.047], [1.688, 2.035, 16.369], [7.014, 4.614, 18.86], [9.975, 4.728, 14.876], [3.848, 8.702, 13.429], [7.164, 0.279, 15.843], [3.056, 0.409, 12.35], [8.769, 1.782, 20.413], [2.954, 5.818, 12.592], [0.518, 3.643, 19.165], [8.737, 6.698, 14.896], [9.101, 4.207, 21.198], [0.142, 1.419, 16.786], [1.666, 8.829, 15.074]]}, "structure_after_r2SCAN": {"cell_angstrom": [10.5, 10.5, 30.0], "elements": "O O O O O Si Si O Si Si Si Si O O O O O O Si O O O Si O Si Si O Si Si O O O O O O Si O O O O Si O O O O Si Si Si O O O Si Si Si O O O O O O O Si O O O Si O O Si Si O O Hf Hf O Hf Hf O Hf O O O O O Hf O O O O Hf O O Hf Hf Hf Hf Hf O Hf O O Hf Hf O O O O O O O O Hf O O Hf O Hf O O O O O Hf O O Hf O O O O O Hf O O O O Hf O Hf O O O Hf O O O La La O La La O La O O Tc O Tc O O O O La O O O O O", "tags": "111000101010110100111100010011000101110011101011010100111101110001110000212121122211121111122121111122212111222222222221211111122122211121121222111111111111111111111111", "positions_angstrom": [[7.613, 0.292, 10.169], [1.172, 8.128, 9.464], [0.761, 8.273, 12.068], [3.056, 2.138, 5.272], [9.836, 2.84, 7.565], [6.588, 8.017, 8.522], [6.59, 3.569, 17.352], [6.633, 6.939, 7.318], [2.75, 8.265, 9.294], [5.746, 5.693, 6.83], [6.028, 3.35, 11.179], [9.728, 3.36, 6.01], [9.621, 9.349, 10.379], [6.622, 8.541, 14.468], [7.892, 8.933, 8.367], [10.173, 3.977, 10.573], [4.562, 0.267, 6.439], [6.863, 2.815, 7.505], [6.241, 6.324, 11.24], [9.654, 5.232, 16.328], [6.97, 2.13, 11.796], [6.515, 7.285, 9.952], [1.737, 2.535, 6.106], [1.404, 1.349, 7.182], [3.181, 6.99, 6.685], [0.27, 5.397, 10.081], [0.522, 5.616, 8.514], [4.098, 9.515, 7.306], [0.073, 8.042, 10.635], [5.432, 10.285, 11.612], [2.936, 9.624, 8.458], [5.341, 8.984, 8.195], [10.031, 4.957, 6.136], [1.827, 2.986, 11.804], [1.696, 6.51, 6.284], [0.434, 2.599, 11.045], [3.45, 8.622, 10.752], [3.747, 9.265, 16.002], [3.284, 7.019, 8.32], [5.412, 4.876, 8.191], [7.04, 6.999, 14.046], [0.616, 1.733, 9.65], [4.721, 6.266, 11.668], [1.871, 3.975, 6.874], [4.914, 3.315, 12.338], [6.883, 3.196, 5.91], [3.014, 8.672, 14.682], [7.55, 9.861, 14.524], [3.531, 8.483, 6.183], [1.698, 5.658, 10.737], [0.426, 2.668, 5.15], [3.896, 9.748, 11.875], [5.512, 3.273, 8.305], [0.095, 1.511, 8.137], [6.758, 4.763, 10.986], [7.171, 6.942, 12.437], [9.771, 6.638, 10.511], [3.696, 1.541, 19.044], [6.562, 4.777, 5.781], [7.633, 0.05, 12.998], [10.075, 1.665, 12.032], [8.69, 10.021, 9.213], [9.449, 0.382, 8.04], [4.343, 6.039, 6.105], [8.344, 2.953, 5.302], [6.895, 0.495, 11.585], [5.453, 2.752, 9.809], [5.854, 5.974, 14.528], [0.892, 5.282, 6.976], [4.426, 1.811, 6.063], [4.299, 2.592, 7.486], [5.72, 2.302, 5.215], [6.953, 1.879, 23.948], [1.24, 5.341, 18.908], [1.7, 0.735, 24.367], [-0.208, 2.591, 20.279], [3.452, 1.886, 23.947], [6.514, 9.941, 18.406], [1.99, 0.346, 19.05], [1.697, 5.989, 24.375], [-0.05, 3.139, 22.369], [8.7, 8.429, 24.317], [0.105, 6.776, 19.654], [8.647, 9.449, 20.688], [3.255, 3.068, 20.257], [5.205, 0.735, 24.371], [1.706, 4.408, 20.754], [1.724, 1.544, 14.394], [1.475, 6.422, 17.174], [7.127, 3.339, 20.228], [9.102, 9.608, 14.906], [-0.052, 5.664, 22.56], [3.448, 7.139, 23.945], [2.852, 7.848, 17.357], [8.701, 9.797, 22.838], [4.272, 5.365, 15.439], [6.858, 8.868, 19.978], [3.008, 6.853, 19.332], [-0.169, 8.691, 19.699], [8.985, 8.701, 18.195], [8.698, 5.987, 24.378], [-0.051, 1.882, 23.948], [5.201, 9.8, 22.842], [5.273, 3.843, 16.427], [5.2, 5.991, 24.374], [5.138, 4.175, 20.626], [1.189, 8.967, 18.044], [4.484, 6.48, 17.208], [6.952, 0.414, 22.55], [5.199, 3.177, 24.322], [8.701, 3.174, 24.33], [1.699, 9.803, 22.839], [1.697, 8.43, 24.311], [-0.051, 8.39, 22.358], [6.951, 7.136, 23.947], [-0.051, 0.417, 22.552], [8.7, 4.546, 22.856], [6.959, 3.137, 22.369], [5.196, 8.431, 24.317], [4.516, 1.72, 14.597], [3.451, 8.391, 22.359], [3.624, 9.417, 18.59], [3.262, 2.459, 13.103], [1.685, 1.781, 20.536], [5.529, 7.281, 19.911], [3.698, 8.438, 20.333], [3.246, 4.378, 18.71], [6.955, 8.386, 22.361], [3.449, 5.663, 22.562], [1.824, 9.443, 20.609], [3.453, 0.417, 22.555], [5.2, 4.551, 22.852], [1.702, 3.176, 24.322], [8.204, 4.382, 13.774], [5.235, 9.717, 20.78], [-0.007, 3.345, 14.597], [-0.052, 7.138, 23.944], [3.222, 4.336, 14.116], [4.824, 5.63, 18.973], [8.699, 0.73, 24.368], [6.378, 2.316, 18.397], [6.952, 5.663, 22.561], [1.697, 4.55, 22.851], [3.452, 3.139, 22.365], [1.821, 3.626, 16.42], [-0.014, 0.655, 19.099], [6.596, 2.571, 14.339], [4.821, 0.607, 17.061], [3.109, 7.06, 15.049], [0.165, 10.286, 13.048], [10.051, 7.799, 16.229], [2.175, 1.008, 16.992], [8.411, 0.695, 17.846], [7.757, 3.101, 16.382], [0.23, 5.923, 13.854], [1.235, 2.11, 15.973], [6.702, 4.764, 18.498], [9.643, 4.851, 14.645], [3.763, 8.826, 13.253], [6.94, 0.446, 15.573], [2.966, 0.524, 12.163], [8.394, 1.838, 20.016], [2.665, 6.268, 12.495], [0.162, 3.674, 18.711], [8.426, 6.752, 14.815], [8.736, 4.278, 20.73], [-0.34, 1.62, 16.384], [1.446, 9.016, 14.792]]}, "run_times": ["melt and quench of 2 cells with the learned potential PET-MAD, 64 runs (168 atoms): 2,134 to 11,784 s each on 4 vCPUs (AMD EPYC, Intel Xeon).", "r²SCAN relaxation, 128 runs (168 atoms): 155 to 1,141 s each on 16 vCPUs (AMD EPYC, Intel Xeon).", "HSE06 single point, 4 runs (168 atoms): 984 to 2,833 s each on 16 vCPUs (AMD EPYC, Intel Xeon)."]}